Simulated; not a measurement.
{"formula": "Y4CuZn", "space_group": "P4/mmm", "property": "magnetic ground state among collinear orders", "method": {"name": "r²SCAN", "program": "dft", "known_error": "On metals with no moment on V to Ni or in an f shell in our tests, it told rightly whether a magnet has a net moment or is an antiferromagnet in 4 of 7, gave moments to 7 of 18 that have no magnetic order, and made weak magnets' moments several times too large. Its competing phases and elements may have used any of our builds. Put on one zero, their energies agreed within 0.13 meV per atom in nine of ten, but about one magnetic run in fifty ended in another state."}, "notes": ["The moments are spins alone, and a site's is that within a sphere whose radius is about 0.4 of its atom's shortest bond.", "A label such as Y1 counts that element's sites, in the structure's order."], "caution": "Some of these results are doubtful; see the notes after them.", "structure": {"cell": {"a": 3.543, "c": 12.316}, "sites": [["Y", "2g", 0, 0, 0.3561], ["Y", "2h", 0.5, 0.5, 0.1354], ["Cu", "1a", 0, 0, 0], ["Zn", "1d", 0.5, 0.5, 0.5]], "relaxed_in": "r²SCAN", "starting_structure": "a calculated one from the Alexandria database"}, "values": {"magnetic_order": "antiferromagnetic", "kind_of_order_is_decided_in_this_method": true, "net_moment_μB_per_formula_unit": 0.0, "site_moments_μB": {"Y1": [0.13, -0.13], "Y2": [0.13, -0.13], "Cu": [0.02, -0.02]}, "list_of_orders": [{"order": "spins opposed in none of the Y2–Y2 pairs at 3.37 Å, half of the Y1–Y1 pairs at 3.54 Å, half of the Y2–Y2 pairs at 3.54 Å and none of the Y1–Y1 pairs at 3.58 Å", "energy_meV_per_magnetic_atom": -1.9}, {"order": "the ground state's order (spins opposed in all of the Y2–Y2 pairs at 3.37 Å, half of the Y1–Y1 pairs at 3.54 Å, half of the Y2–Y2 pairs at 3.54 Å and none of the Y1–Y1 pairs at 3.58 Å)", "energy_meV_per_magnetic_atom": -0.7}, {"order": "parallel spins", "energy_meV_per_magnetic_atom": 0}]}, "ground_state": {"method": "r²SCAN", "program": "dft", "energy_above_hull_meV_per_atom": 40}, "notes_on_the_results": {"notes": ["By their coarse meshes of k-points, the list's energies can be several meV off.", "Spins are opposed in all of the Y2–Y2 pairs at 3.34 Å and in 2/5 of the Y1–Y1 pairs at 3.54 Å. Each spin is spread over several atoms or lies between them. The spin density's absolute value adds up to 2.15 μB per formula unit, and the moments within atomic spheres, without their signs, to 0.55. The state that counts as parallel spins has a net moment of 1.97 μB per formula unit. DFT often gives a metal weak moments that the real one lacks, so this one's may not be real.", "This is the lowest state found from 28 collinear starts. The list's distances and energies, per Y, are from rougher runs with fewer k-points, on the structure relaxed from parallel spins. With the two compared states relaxed and with the full k-points, this state lies 4.1 meV per Y below parallel spins. The list leaves out the starts that lost their opposed spins, or that were compared only on other k-points, and some higher states. With the full k-points, the start that is lowest in the list ends 1.1 meV per Y above this order, before either is relaxed. On the structure relaxed from parallel spins, this order lies 3.0 meV per Y below them with the full k-points, and 3.3 below them with a finer mesh."]}}